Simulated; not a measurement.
{"formula": "V2O3F", "space_group": "Imma", "property": "phonon spectrum", "method": {"name": "harmonic phonons by finite displacements in r²SCAN+U", "program": "The DFT code for the forces and phonopy 4.13 for the interpolation, with our own scripts for the force constants and sums", "known_error": "In our tests of r²SCAN on magnetic insulators, mostly with a U, the highest optical frequency at Γ, without any longitudinal shift, was typically 1% from the measured one and at worst 35% (17 crystals), and the entropy, which lacks the spins' part, up to 22% too low (4)."}, "notes": ["The force constants are from frozen waves at 5 distinct wavevectors, on a superlattice that is at least 10 Å across.", "The LO–TO splitting is from Born charges and ε∞ found by perturbation theory with PBEsol+U, on the crystal as relaxed in PBEsol+U, with a U of 2.4 eV on V, so the longitudinal modes and the highest frequency are less sure than the rest.", "The optical frequencies at Γ are without the shift of the longitudinal modes.", "The sums over the modes are given whether or not the crystal survives to each temperature, and leave out anharmonicity, thermal expansion and the spins' part.", "An instability between the calculated wavevectors could be missed, as could a weak one to a uniform strain.", "The Debye temperature is that of a Debye spectrum with the same mean frequency, and can lie far from the usual one, which rests on the sound waves.", "The dispersion's lines are in the reciprocal axes of the conventional cell, and run from Γ up to the wave that doubles the primitive cell. A point with * is interpolated, which is least sure for the lowest branches, and can make a real mode imaginary. At ζ = 0 the longitudinal modes have their shift for that direction.", "Wavevectors q are in the reciprocal axes of the conventional cell.", "The remaining notes are on the crystal's structure and ground state.", "In our tests on oxides, the gap in r²SCAN with a U missed measured ones by 0.5 eV on average, and was about as often too wide as too narrow.", "r²SCAN+U can choose the wrong magnetic order, or give one to a crystal that really has none."], "structure": {"cell": {"a": 5.929, "b": 6.29, "c": 6.759}, "sites": [["V", "4c", 0.25, 0.25, 0.25], ["V", "4e", 0, 0.25, 0.7044], ["O", "4e", 0, 0.25, 0.4443], ["O", "8g", 0.25, 0.5566, 0.25], ["F", "4e", 0, 0.25, 0.0477]], "relaxed_in": "r²SCAN+U (U = 1 eV on V)", "starting_structure": "a calculated one from the Materials Project"}, "values": {"has_imaginary_modes": false, "highest_frequency_cm-1": 785, "optical_frequencies_at_gamma_cm-1": [128, 158, 168, 205, 240, 247, 270, 274, 277, 282, 284, 296, 309, 367, 372, 375, 398, 424, 427, 448, 463, 466, 469, 481, 483, 492, 513, 522, 527, 605, 655, 661, 726], "highest_longitudinal_frequency_at_gamma_cm-1": 760, "frequencies_at_zone_boundary_cm-1": {"q = (1/2, 0, 1/2)": [99, 136, 137, 142, 172, 183, 221, 227, 243, 288, 295, 307, 309, 312, 316, 329, 334, 367, 380, 394, 395, 407, 425, 434, 460, 461, 478, 509, 520, 521, 533, 577, 612, 668, 710, 752], "q = (0, 0, 1)": [106, 118, 149, 160, 207, 221, 238, 246, 249, 263, 274, 281, 287, 290, 300, 307, 328, 370, 375, 404, 406, 407, 416, 434, 450, 480, 491, 509, 515, 527, 550, 569, 645, 654, 703, 785], "q = (0, 1/2, 1/2)": [116, 143, 143, 169, 187, 196, 211, 220, 222, 258, 271, 285, 296, 297, 311, 313, 334, 365, 379, 406, 408, 438, 450, 450, 453, 472, 484, 494, 506, 532, 582, 585, 589, 645, 732, 737], "q = (1/2, 1/2, 0)": [143, 143, 173, 173, 197, 197, 224, 224, 250, 250, 285, 285, 304, 304, 323, 323, 335, 335, 378, 378, 414, 414, 426, 426, 476, 476, 493, 493, 521, 521, 575, 575, 649, 649, 705, 705]}, "dispersion_cm-1": {"(ζ, 0, 0)": {"ζ = 0": [0, 0, 0, 128, 158, 168, 210, 240, 247, 270, 274, 277, 282, 290, 296, 309, 367, 372, 375, 398, 424, 439, 448, 466, 469, 481, 483, 489, 513, 522, 527, 596, 605, 655, 661, 726], "ζ = 1/2*": [123, 138, 147, 153, 193, 201, 215, 230, 235, 260, 273, 281, 295, 304, 307, 343, 357, 362, 364, 399, 410, 419, 425, 437, 457, 463, 468, 507, 518, 521, 539, 601, 612, 673, 706, 722], "ζ = 1": [106, 118, 149, 160, 207, 221, 238, 246, 249, 263, 274, 281, 287, 290, 300, 307, 328, 370, 375, 404, 406, 407, 416, 434, 450, 480, 491, 509, 515, 527, 550, 569, 645, 654, 703, 785]}, "(0, ζ, 0)": {"ζ = 0": [0, 0, 0, 128, 158, 168, 205, 240, 248, 270, 274, 277, 282, 284, 309, 323, 367, 372, 375, 424, 425, 427, 448, 463, 466, 469, 481, 483, 492, 513, 527, 605, 655, 661, 679, 726], "ζ = 1/2*": [69, 87, 166, 174, 193, 204, 208, 216, 245, 258, 271, 291, 296, 305, 310, 319, 347, 358, 376, 380, 410, 424, 432, 447, 450, 461, 493, 504, 507, 559, 576, 590, 595, 657, 702, 744], "ζ = 1": [106, 118, 149, 160, 207, 221, 238, 246, 249, 263, 274, 281, 287, 290, 300, 307, 328, 370, 375, 404, 406, 407, 416, 434, 450, 480, 491, 509, 515, 527, 550, 569, 645, 654, 703, 785]}, "(0, 0, ζ)": {"ζ = 0": [0, 0, 0, 128, 158, 168, 205, 241, 247, 270, 274, 277, 282, 284, 296, 344, 367, 372, 375, 398, 424, 427, 448, 463, 469, 481, 483, 485, 492, 513, 522, 556, 605, 655, 726, 760], "ζ = 1/2*": [86, 112, 132, 179, 184, 198, 200, 206, 241, 258, 268, 281, 282, 286, 300, 336, 336, 378, 401, 412, 414, 430, 433, 453, 456, 475, 487, 487, 512, 515, 535, 559, 626, 651, 714, 775], "ζ = 1": [106, 118, 149, 160, 207, 221, 238, 246, 249, 263, 274, 281, 287, 290, 300, 307, 328, 370, 375, 404, 406, 407, 416, 434, 450, 480, 491, 509, 515, 527, 550, 569, 645, 654, 703, 785]}}, "density_of_states": {"bin_width_cm-1": 40, "percent_of_modes": [0, 1, 2, 5, 8, 8, 7, 11, 7, 8, 9, 7, 8, 5, 3, 3, 3, 3, 2, 0]}, "mean_frequency_cm-1": 379, "mean_frequency_by_element_cm-1": {"V": 312, "O": 445, "F": 319}, "debye_temperature_of_the_mean_frequency_K": 728, "widest_gap_cm-1": 0, "zero_point_energy_meV_per_atom": 70.5, "vibrational_free_energy_meV_per_atom": {"50 K": 70, "100 K": 70, "200 K": 63, "298 K": 50, "600 K": -25, "1000 K": -181}, "vibrational_entropy_J_per_K_mol_atoms": {"50 K": 0.5, "100 K": 2.7, "200 K": 9.6, "298 K": 16.2, "600 K": 31.0, "1000 K": 43.1}, "isochoric_heat_capacity_J_per_K_mol_atoms": {"50 K": 1.3, "100 K": 5.9, "200 K": 14.2, "298 K": 18.7, "600 K": 23.1, "1000 K": 24.2}, "isochoric_specific_heat_at_298_K_J_per_g_K": 0.664, "mean_on_site_force_constant_N_per_m": {"V": 355, "O": 212, "F": 128}, "rms_displacement_along_one_axis_at_298_K_Å": {"V": 0.062, "O": 0.075, "F": 0.085}, "rms_displacement_along_one_axis_at_0_K_Å": {"V": 0.037, "O": 0.054, "F": 0.057}, "rms_displacement_by_axis_at_298_K_Å": {"V": {"a": 0.056, "b": 0.057, "c": 0.071}, "O": {"a": 0.069, "b": 0.07, "c": 0.085}, "F": {"a": 0.073, "b": 0.098, "c": 0.081}}}, "ground_state": {"method": "r²SCAN+U", "program": "dft", "energy_above_hull_meV_per_atom": 0, "magnetic_order": "ferromagnetic"}, "notes_on_the_results": {"notes": ["The zone's boundary is listed only where a wave doubles the cell. The softest mode there has 66% of its kinetic energy on V and 29% on O, and moves the atoms mostly along c.", "The spectrum has no gap wider than 6 cm⁻¹.", "The forces are those of its calculated ferromagnetic order at 0 K.", "The remaining notes are on the crystal's structure and ground state.", "The gap depends on the magnetic order: on the k-points of the final runs in r²SCAN+U, an order with opposed spins at +1.6 meV per V has a gap about 0.8 eV wider than the given order's."]}, "run_times": {"this_property": ["r²SCAN+U single point, 54 runs (spin-polarised): from 14 s (12 atoms, 8×8×8 k-mesh) to 2.2 min (24 atoms, 256 k-points) on 16 vCPUs (AMD EPYC), summing to 82 min.", "PBEsol+U single point, 6 runs (12 atoms, spin-polarised): from 6 s (45 k-points, light settings) to 24 s (360 k-points) on 4 vCPUs (AMD EPYC), summing to 74 s.", "PBEsol+U search for the lowest filling of the orbitals, 2 runs (12 atoms, 3×3×3 k-mesh, spin-polarised, light settings): 5 to 33 s each on 4 vCPUs (AMD EPYC).", "PBEsol+U relaxation (12 atoms, 192 k-points, spin-polarised, 8 steps): 16 s on 16 vCPUs (AMD EPYC).", "PBEsol+U single point with band energies (12 atoms, 288 k-points, bands at 176 k-points, spin-polarised): 13 s on 16 vCPUs (AMD EPYC).", "PBEsol+U single point with band energies (12 atoms, 288 k-points, bands at 4 k-points, spin-polarised): 14 s on 4 vCPUs (AMD EPYC).", "PBEsol+U DFPT permittivity and Born charges with their ground state (12 atoms, 192 k-points, further k-points of its own for the field's response, spin-polarised): 43 s on 16 vCPUs (AMD EPYC).", "phonopy, phonon spectrum and thermal properties from given force constants (12 atoms): 8 s on 4 vCPUs (AMD EPYC).", "phonopy, phonon density of states from given force constants (12 atoms): 5 s on 4 vCPUs (AMD EPYC).", "phonopy, phonon dispersion from given force constants (12 atoms): 2 s on 4 vCPUs (AMD EPYC).", "Together these used 22 vCPU-hours."]}}